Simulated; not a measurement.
{"formula": "TiV3O9", "space_group": "Cc", "property": "band gap", "method": {"name": "HSE06, without phonons or spin–orbit coupling", "program": "dft", "known_error": "In our tests on seven magnetic oxides of Ti or V, HSE06's gap was 0.9 to 2.2 eV wider than the measured one."}, "notes": ["The least direct gap is taken within one spin.", "HSE06 can hold up moments and open a false gap in a compound that is really a metal, as many with one d electron or a mixed valence are.", "Coordinates of k are in the reciprocal axes of the conventional cell.", "The remaining notes are on the crystal's structure and ground state.", "r²SCAN+U can choose the wrong magnetic order, or give one to a crystal that really has none.", "A U can give moments to a compound with one d electron that really has none, as it does the metal SrVO₃, and VO₂, whose ions really pair."], "caution": "The crystal's structure or ground state is in some doubt; see the notes after the results.", "structure": {"cell": {"a": 14.106, "b": 6.979, "c": 10.124, "beta": 126.38}, "sites": [["Ti", "4a", 0, 0.2448, 0], ["V", "4a", 0.122, 0.4045, 0.813], ["V", "4a", 0.2529, 0.0284, 0.7527], ["V", "4a", 0.3684, 0.3984, 0.6767], ["O", "4a", 0.016, 0.355, 0.8392], ["O", "4a", 0.0832, 0.4531, 0.1502], ["O", "4a", 0.1428, 0.1008, 0.0914], ["O", "4a", 0.1919, 0.1824, 0.8141], ["O", "4a", 0.2449, 0.4921, 0.5018], ["O", "4a", 0.3278, 0.1636, 0.6968], ["O", "4a", 0.3495, 0.1224, 0.4046], ["O", "4a", 0.4087, 0.4691, 0.3404], ["O", "4a", 0.4776, 0.381, 0.6549]], "relaxed_in": "r²SCAN+U (U = 1.4 eV on Ti and 1 eV on V)", "starting_structure": "a calculated one from the Alexandria database"}, "values": {"band_gap_eV": 1.43, "gap_type": "indirect", "valence_top_at": "zone-boundary point k = (1, 0, 0)", "conduction_bottom_at": "Γ", "least_direct_gap_eV": 1.59, "least_direct_gap_at": "Γ", "sizes_of_the_largest_moments_within_atomic_spheres_μB": {"V": 0.63}}, "ground_state": {"method": "r²SCAN+U", "program": "dft", "energy_above_hull_meV_per_atom": 45, "band_gap_eV": 0.35, "magnetic_order": "ferromagnetic", "kind_of_order_is_decided_in_this_method": false}, "notes_on_the_results": {"notes": ["Both edges belong to the majority spin.", "The remaining notes are on the crystal's structure and ground state.", "The magnetic order is undecided, since the lowest states are too close to rank with confidence."]}, "run_times": {"this_property": ["HSE06 single point with band energies (26 atoms, 18 k-points, bands at 2 k-points, spin-polarised): 93 s on 16 vCPUs (AMD EPYC)."]}}